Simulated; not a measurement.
{"material": "amorphous SiO₂/largely crystalline HfO₂ with an oxide layer of 50% Nd and 50% U, at 3.6×10¹⁴ cations/cm²", "family": "thinner and thicker dipole layers between amorphous silica and largely crystalline hafnia", "design": {"dopant": "U", "codopant": "Nd", "share": 50, "cations": 4}, "added_cations_1e14_per_cm2": {"Nd": 1.81, "U": 1.81}, "method": "Learned potentials made this structure. NEP89 quenched the two films, and PET-MAD relaxed them, and then, with every mass set to 25 u, melted the middle of the stack at 5000 K, held it at 3200 K for 4.5 ps, cooled it to 1400 K in 9 ps and then to 100 K, and relaxed it. r²SCAN in our DFT code at 500 eV (PAW, Γ point, dipole correction) then relaxed it for up to 12 steps, towards 0.12 eV/Å. Atoms tagged 0 stayed where the potentials put them, and those tagged 2 moved as one body. The undoped stacks' and crystalline oxides' values were calculated beforehand in our DFT code, with the same PAW files. A threshold shift is the vacuum step of a blank, which is the same stack with a layer of HfO₂, less this stack's. The learned potential is poor for open 4f shells, so it melted La in place of Nd, and only the DFT relaxation tells the two apart. There Nd is trivalent, with its 4f electrons held in the core, so their levels are left out of the gap. The blank's layer has as many cations as this one. What HSE06 adds to the blank is taken from a blank with eight. No cell was tested for whether bonds still join the silica to the hafnia.", "check_against_measurements": "At this dose the method failed its check. With La, Al and Y, mean shifts from the blank were 0.165 V off, where predicting no shift gives 0.166, though the three came out in the measured order. From the stack with no layer, which wasn't the check's zero, they were 0.05 V off. The measured values were interpolated or scaled from other doses, and the other elements and quantities are unchecked at this one. No measured shift was compared for Nd. No measured shift was compared for U.", "limits": "There is no silicon channel, gate metal or fixed charge, and the layer was put at the interface by hand. The potentials have no explicit long-range electrostatics. PET-MAD's energies favour large dipoles more than r²SCAN's do, so it probably exaggerates differences between layers. The slab's free faces can set its gap. The melt's height is fixed by an assumed volume for each oxide, which the added thickness mostly repeats.", "note": "This is one small glass. Its step scatters from glass to glass by 0.6 to 1.2 V, depending on the layer, so only the mean of many is a prediction. A state's shares are as our DFT code divides it among the atoms, and another division would give other shares.", "caution": "Some of these results are doubtful; see the notes after them.", "zero_of_the_shifts": "The blank only adds HfO₂ to HfO₂, which should shift nothing, yet its vacuum step lies 0.21 ± 0.05 V from that of the stack with no layer, for an unknown cause. So the zero of these shifts is unsure by about that much, and those from the blank were mostly more negative than the measured ones.", "threshold_shift_of_all_cells_V": {"mean": -0.228, "standard_error": 0.063, "cells": 125, "mean_from_the_stack_with_no_layer": -0.016}, "r2SCAN": {"vacuum_step_hafnia_less_silica_eV": -0.485, "slab_gap_eV": 0.839, "highest_filled_state_shares": {"Si": 0.0, "O": 0.95, "Hf": 0.05, "Nd": 0.0, "U": 0.0}, "lowest_empty_state_shares": {"Si": 0.0, "O": 0.1, "Hf": 0.0, "Nd": 0.0, "U": 0.9}, "threshold_shift_V": -1.073, "largest_force_left_eV_per_angstrom": 0.339, "dopants": {"Nd": {"effective_coordination_number": 4.92, "oxygen_bond_angstrom": 2.358, "share_of_its_oxygens_on_Si": 0.3, "share_of_its_oxygens_on_Hf": 0.8}, "U": {"effective_coordination_number": 5.41, "oxygen_bond_angstrom": 2.075, "share_of_its_oxygens_on_Si": 0.42, "share_of_its_oxygens_on_Hf": 0.75}}, "Si_O_Si_bridges": 42, "oxygens_on_one_Si": 12, "O_O_bonds": 0}, "structure_from_the_learned_potentials": {"cell_angstrom": [10.5, 10.5, 28.0], "elements": "Si O Si O Si O Si Si O O O Si O Si O O O Si O O O O Si O Si O O O O Si O O O O O O Si Si Si Si Si O O O O O Si O O O O O O O O O Si O O O Si Si O O O Si O Si O O Si Si O O Hf Hf O O Hf O Hf O O O O Hf Hf O Hf O Hf O O Hf O O O O O Hf O Hf O O O O Hf O O O O Hf O O Hf O O Hf Hf O O Hf O Hf Hf O Hf O O O Hf O O O Hf O O O O O O Hf Hf O O Nd O O O O Nd O U O O O U", "tags": "0101000011111101111111011001100100101110100001111000001000010100110100101212211221211221122211122111212111112212111122111222121212212212221212221111111111111", "positions_angstrom": [[3.743, 9.258, 7.1], [4.596, 3.115, 11.057], [0.996, 9.025, 6.259], [4.11, 0.623, 10.263], [5.669, 6.847, 7.266], [3.729, 0.395, 7.314], [1.188, 6.043, 5.939], [9.689, 3.949, 5.708], [10.258, 6.697, 17.147], [3.897, 7.548, 10.832], [4.67, 5.303, 12.657], [8.601, 0.273, 8.744], [1.43, 7.376, 9.946], [1.66, 3.965, 10.302], [6.398, 7.084, 8.691], [6.336, 6.058, 14.553], [0.493, 9.442, 16.358], [5.583, 6.548, 13.255], [0.259, 4.432, 9.654], [8.807, 0.279, 10.369], [3.204, 3.174, 13.363], [1.151, 3.74, 11.867], [3.985, 4.706, 6.061], [6.454, 9.773, 10.836], [1.735, 2.576, 12.848], [5.349, 4.508, 5.135], [6.988, 3.467, 6.969], [7.456, 1.138, 12.502], [1.944, 1.307, 11.893], [10.188, 5.199, 8.374], [9.614, 4.097, 7.335], [0.759, 7.558, 14.621], [8.946, 6.193, 8.658], [3.477, 3.138, 6.299], [2.751, 5.16, 10.235], [4.702, 2.614, 8.381], [4.589, 3.684, 12.567], [8.11, 7.585, 12.01], [3.995, 2.195, 9.841], [4.295, 1.884, 6.996], [6.908, 1.938, 13.807], [2.595, 9.152, 5.951], [4.532, 5.652, 7.311], [8.241, 4.316, 5.003], [0.747, 9.041, 7.869], [2.413, 2.687, 9.666], [2.546, 6.625, 10.887], [8.34, 9.129, 8.315], [1.928, 6.415, 12.34], [8.18, 1.117, 5.964], [0.695, 7.567, 5.592], [9.844, 1.242, 7.974], [0.072, 10.287, 5.771], [0.232, 5.026, 5.122], [1.401, 9.919, 10.213], [2.716, 5.594, 5.536], [6.854, 4.629, 5.817], [5.634, 1.477, 6.184], [7.288, 1.22, 8.375], [5.808, 3.062, 13.401], [9.772, 1.103, 6.322], [7.792, 10.358, 11.592], [5.046, 8.304, 6.764], [3.22, 8.6, 8.493], [8.408, 7.784, 10.454], [8.014, 7.56, 8.93], [6.85, 6.189, 6.327], [1.698, 8.738, 9.13], [0.929, 5.877, 7.55], [10.278, 2.436, 5.524], [1.437, 10.28, 11.789], [7.044, 1.832, 6.879], [2.379, 8.163, 18.239], [3.167, 3.063, 20.985], [7.127, 0.499, 16.706], [1.918, 6.555, 22.571], [6.022, 4.809, 22.995], [5.014, 6.718, 17.258], [3.406, 9.978, 18.797], [0.772, 4.806, 22.997], [1.919, 3.057, 22.571], [9.031, 0.948, 16.443], [8.416, 3.056, 20.985], [9.943, 8.458, 19.288], [4.333, 4.748, 19.378], [9.83, 8.305, 21.467], [7.168, 3.058, 22.572], [2.474, 5.698, 17.243], [5.244, 3.013, 18.778], [0.774, 8.306, 22.991], [4.581, 8.309, 21.467], [5.696, 10.059, 21.182], [7.85, 9.613, 17.964], [9.88, 2.953, 15.519], [0.771, 2.371, 16.826], [0.774, 1.308, 22.994], [8.416, 6.56, 20.984], [4.758, 3.34, 16.921], [8.134, 2.715, 14.483], [4.626, 9.562, 14.995], [3.215, 4.811, 22.943], [1.524, 7.286, 16.601], [0.444, 6.554, 21.182], [4.718, 8.343, 19.311], [0.194, 4.637, 14.766], [1.582, 0.254, 18.445], [6.179, 8.295, 17.718], [2.96, 0.392, 14.987], [0.446, 3.058, 21.181], [3.165, 10.057, 20.983], [6.411, 9.005, 15.842], [9.831, 4.805, 21.468], [6.192, 1.005, 14.962], [6.862, 4.236, 18.848], [1.479, 9.55, 14.543], [0.316, 10.02, 12.905], [8.466, 1.311, 22.943], [1.917, 10.056, 22.568], [0.354, 6.059, 13.458], [7.509, 6.814, 17.858], [9.154, 6.582, 12.682], [9.831, 1.308, 21.467], [6.023, 1.307, 22.996], [7.167, 6.558, 22.57], [8.512, 3.177, 18.782], [3.216, 8.308, 22.942], [9.223, 6.643, 18.753], [3.215, 1.309, 22.936], [9.673, 4.773, 19.363], [8.462, 4.809, 22.94], [4.581, 4.809, 21.468], [9.585, 1.357, 19.253], [8.466, 8.308, 22.943], [8.415, 10.059, 20.986], [3.625, 6.475, 18.662], [5.695, 3.058, 21.183], [3.166, 6.558, 20.984], [6.024, 8.31, 22.994], [6.896, 1.833, 18.145], [0.442, 10.056, 21.181], [4.695, 10.057, 17.204], [4.583, 1.308, 21.465], [7.169, 10.058, 22.572], [5.695, 6.56, 21.18], [6.615, 6.976, 12.065], [6.601, 4.97, 16.423], [4.908, 10.493, 13.058], [8.73, 3.866, 16.918], [2.604, 9.343, 12.501], [0.903, 2.192, 14.149], [2.746, 2.526, 15.945], [8.209, 9.12, 12.576], [10.152, 10.326, 18.036], [2.988, 8.41, 15.41], [4.824, 7.999, 13.484], [4.356, 1.256, 19.328], [4.569, 9.376, 11.556]]}, "structure_after_r2SCAN": {"cell_angstrom": [10.5, 10.5, 28.0], "elements": "Si O Si O Si O Si Si O O O Si O Si O O O Si O O O O Si O Si O O O O Si O O O O O O Si Si Si Si Si O O O O O Si O O O O O O O O O Si O O O Si Si O O O Si O Si O O Si Si O O Hf Hf O O Hf O Hf O O O O Hf Hf O Hf O Hf O O Hf O O O O O Hf O Hf O O O O Hf O O O O Hf O O Hf O O Hf Hf O O Hf O Hf Hf O Hf O O O Hf O O O Hf O O O O O O Hf Hf O O Nd O O O O Nd O U O O O U", "tags": "0101000011111101111111011001100100101110100001111000001000010100110100101212211221211221122211122111212111112212111122111222121212212212221212221111111111111", "positions_angstrom": [[3.743, 9.258, 7.1], [4.707, 3.179, 11.042], [0.996, 9.025, 6.259], [4.158, 0.672, 10.288], [5.669, 6.847, 7.266], [3.729, 0.395, 7.314], [1.188, 6.043, 5.939], [9.689, 3.949, 5.708], [10.637, 6.694, 17.178], [3.978, 7.62, 10.831], [4.79, 5.382, 12.672], [8.605, 0.279, 8.738], [1.465, 7.422, 9.972], [1.721, 4.032, 10.303], [6.398, 7.084, 8.691], [6.462, 6.082, 14.59], [0.792, 9.476, 16.448], [5.74, 6.6, 13.289], [0.303, 4.452, 9.655], [8.836, 0.324, 10.358], [3.388, 3.221, 13.345], [1.289, 3.806, 11.88], [3.985, 4.706, 6.061], [6.503, 9.84, 10.86], [1.885, 2.646, 12.848], [5.349, 4.508, 5.135], [6.988, 3.467, 6.969], [7.552, 1.187, 12.547], [2.038, 1.368, 11.894], [10.188, 5.199, 8.374], [9.614, 4.097, 7.335], [0.989, 7.691, 14.676], [8.946, 6.193, 8.658], [3.477, 3.138, 6.299], [2.811, 5.229, 10.202], [4.702, 2.614, 8.381], [4.756, 3.77, 12.542], [8.219, 7.642, 11.99], [4.044, 2.239, 9.86], [4.295, 1.884, 6.996], [6.966, 1.947, 13.86], [2.595, 9.152, 5.951], [4.532, 5.652, 7.311], [8.241, 4.316, 5.003], [0.747, 9.041, 7.869], [2.475, 2.746, 9.684], [2.624, 6.687, 10.872], [8.334, 9.144, 8.296], [2.075, 6.489, 12.35], [8.18, 1.117, 5.964], [0.695, 7.567, 5.592], [9.844, 1.242, 7.974], [0.072, 10.287, 5.771], [0.232, 5.026, 5.122], [1.422, 9.957, 10.24], [2.716, 5.594, 5.536], [6.854, 4.629, 5.817], [5.634, 1.477, 6.184], [7.288, 1.22, 8.375], [6.019, 3.17, 13.361], [9.772, 1.103, 6.322], [7.852, 10.416, 11.602], [5.046, 8.304, 6.764], [3.22, 8.6, 8.493], [8.453, 7.842, 10.424], [8.019, 7.57, 8.919], [6.85, 6.189, 6.327], [1.708, 8.779, 9.143], [0.929, 5.877, 7.55], [10.278, 2.436, 5.524], [1.502, 10.349, 11.813], [7.044, 1.832, 6.879], [2.692, 8.208, 18.31], [3.588, 3.099, 20.974], [7.697, 0.756, 16.4], [2.339, 6.591, 22.56], [6.442, 4.845, 22.984], [5.393, 6.92, 17.249], [3.674, 10.034, 18.834], [1.193, 4.842, 22.986], [2.34, 3.093, 22.56], [9.69, 1.116, 16.531], [8.837, 3.092, 20.974], [10.278, 8.446, 19.297], [4.735, 4.817, 19.332], [10.251, 8.341, 21.456], [7.589, 3.093, 22.56], [2.914, 5.816, 17.187], [5.59, 3.048, 18.735], [1.195, 8.342, 22.98], [5.002, 8.345, 21.456], [6.116, 10.095, 21.17], [8.348, 9.831, 17.823], [10.244, 3.093, 15.61], [1.241, 2.95, 16.822], [1.195, 1.343, 22.983], [8.836, 6.596, 20.973], [5.103, 3.484, 16.892], [8.218, 2.358, 14.816], [4.853, 9.716, 15.094], [3.636, 4.846, 22.932], [1.868, 7.376, 16.635], [0.865, 6.59, 21.17], [5.089, 8.439, 19.311], [0.294, 4.742, 14.634], [1.835, 0.334, 18.459], [6.505, 8.504, 17.703], [3.182, 0.526, 15.064], [0.867, 3.093, 21.17], [3.586, 10.092, 20.972], [6.787, 9.285, 15.848], [10.252, 4.841, 21.457], [6.126, 1.084, 14.989], [7.216, 4.246, 18.886], [1.668, 9.687, 14.623], [0.435, 10.108, 12.983], [8.886, 1.347, 22.932], [2.338, 10.092, 22.557], [0.502, 6.259, 13.486], [7.857, 6.998, 17.848], [9.318, 6.709, 12.654], [10.252, 1.344, 21.456], [6.444, 1.343, 22.985], [7.588, 6.594, 22.559], [8.887, 3.233, 18.768], [3.637, 8.343, 22.93], [9.551, 6.64, 18.745], [3.636, 1.345, 22.925], [10.05, 4.785, 19.342], [8.883, 4.844, 22.928], [5.002, 4.844, 21.457], [9.957, 1.452, 19.261], [8.887, 8.344, 22.932], [8.836, 10.095, 20.974], [4.006, 6.56, 18.674], [6.116, 3.094, 21.171], [3.587, 6.594, 20.973], [6.445, 8.346, 22.983], [7.25, 1.898, 17.913], [0.863, 10.092, 21.17], [4.858, 9.969, 17.189], [5.004, 1.343, 21.454], [7.59, 10.094, 22.561], [6.116, 6.595, 21.169], [6.767, 6.957, 12.078], [6.882, 5.168, 16.562], [4.989, 10.605, 13.018], [8.992, 4.033, 16.906], [2.703, 9.428, 12.508], [1.121, 2.26, 14.186], [3.152, 2.737, 15.823], [8.288, 9.176, 12.565], [10.411, 10.305, 18.145], [3.214, 8.535, 15.378], [5.043, 8.105, 13.479], [4.75, 1.272, 19.281], [4.631, 9.432, 11.598]]}, "notes_on_the_results": {"known_limit": "Where our DFT code holds a lanthanide's 4f shell in the core, it uses pslibrary's PAW files with an added f projector. That projector was set by agreement with VASP, so a repeat in VASP isn't wholly independent. "}, "run_times": ["melt and quench of 2 cells with the learned potential PET-MAD, 64 runs (157 atoms): 1,991 to 5,179 s each on 4 vCPUs (AMD EPYC, Intel Xeon).", "r²SCAN relaxation in our DFT code, 126 runs (157 atoms): 367 to 2,082 s each on 16 vCPUs (AMD EPYC, Intel Xeon).", "HSE06 single point in our DFT code, 4 runs (157 atoms): 545 to 947 s each on 16 vCPUs (AMD EPYC)."]}